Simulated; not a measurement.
{"formula": "Y2Cu2Al", "space_group": "P4/mbm", "property": "Bader charges", "method": {"name": "r²SCAN, with Bader's analysis of the density", "program": "our DFT code", "known_error": "In our tests on over 100 crystals, our DFT code's and VASP's mean charges of an element differed by 0.01 e in the median, and by about 0.3 e at most, in perchlorates, where our DFT code's match a calculation with all the electrons."}, "notes": ["A Bader charge is not an oxidation state: in a salt it's usually smaller, and in an alloy it also counts how the atoms share the space.", "Our own script averages the atoms' charges, and gives any maximum of the density on a bond between two like atoms of a non-metal or metalloid to those atoms.", "Electrons between the atoms, as in an electride, count as an atom's unless the density has a maximum there."], "structure": {"cell": {"a": 7.289, "c": 3.789}, "sites": [["Y", "4g", 0.1771, 0.6771, 0], ["Cu", "4h", 0.378, 0.878, 0.5], ["Al", "2b", 0, 0, 0.5]], "relaxed_in": "r²SCAN", "starting_structure": "a calculated one from the Open Quantum Materials Database"}, "values": {"mean_charges_e": {"Y": 1.57, "Cu": -1.31, "Al": -0.53}, "mean_basin_volumes_Å3": {"Y": 16.1, "Cu": 21.9, "Al": 24.7}}, "ground_state": {"method": "r²SCAN", "program": "our DFT code", "energy_above_hull_meV_per_atom": 37, "magnetic_order": "none"}, "repeats": [{"of": "Bader's analysis", "report": ["The program critic2 divided VASP's r²SCAN density of our DFT code's structure among the atoms by Bader's method.", "Bader charges, in e, as each element's mean: Y +1.56, Cu −1.29 and Al −0.55."]}], "notes_on_the_results": {"notes": ["The remaining notes are on the crystal's structure and ground state.", "Another structure of this formula, one from Alexandria in space group Immm, lies 25 meV per atom below the crystal."]}, "run_times": {"this_property": ["Our DFT code, r²SCAN single point with Bader charges (10 atoms, 448 k-points): 34 s on 4 vCPUs (Intel Xeon)."]}}